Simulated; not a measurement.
{"formula": "Mn5Co", "space_group": "C2/m", "property": "magnetic ground state among collinear orders", "method": {"name": "r²SCAN", "program": "dft", "known_error": "On metals of V to Ni other than oxides and halides in our tests, it told rightly whether a magnet has a net moment or is an antiferromagnet in 82 of 96, made strong magnets' net moments 14% too large on average, and gave moments to 13 of 22 that have no magnetic order. Its competing phases and elements may have used any of our builds. Put on one zero, their energies agreed within 0.13 meV per atom in nine of ten, but about one magnetic run in fifty ended in another state."}, "notes": ["The moments are spins alone, and a site's is that within a sphere whose radius is about 0.4 of its atom's shortest bond.", "A label such as Mn3 counts that element's sites, in the structure's order.", "r²SCAN puts the magnetic metals Cr, Fe and Co too low in energy beside many of their compounds, so one that has been made can seem unstable, most of all where that element is among its competing phases.", "Plain r²SCAN's moments in the antiferromagnetic metals that we tested were about right where the measured ones are large, but 1 to 2 μB too high where those are about 2 μB or less. Plain r²SCAN also gives moments, small or large, to many metals that have no magnetic order.", "r²SCAN's large moments on Mn made several metals' volumes over 5% too large in our tests."], "caution": "Some of these results are doubtful; see the notes after them.", "structure": {"cell": {"a": 9.415, "b": 3.092, "c": 5.926, "beta": 108.18}, "sites": [["Mn", "2a", 0, 0, 0], ["Mn", "4i", 0.3364, 0, 0.1769], ["Mn", "4i", 0.3374, 0, 0.66], ["Co", "2c", 0, 0, 0.5]], "relaxed_in": "r²SCAN", "starting_structure": "a calculated one from the Alexandria database"}, "values": {"magnetic_order": "antiferromagnetic", "kind_of_order_is_decided_in_this_method": true, "net_moment_μB_per_formula_unit": 0.0, "site_moments_μB": {"Mn3": [3.61, -3.61], "Mn2": [3.64, -3.64], "Mn1": [3.69, -3.69], "Co": [1.73, -1.73]}, "list_of_orders": [{"order": "the ground state's order (spins opposed in none of the Co–Mn3 pairs at 2.56 Å, none of the Co–Mn2 pairs at 2.57 Å, all of the Mn3–Mn3 pairs at 2.60 Å and all of the Mn1–Mn3 pairs at 2.62 Å)", "energy_meV_per_magnetic_atom": -268}, {"order": "spins opposed in none of the Co–Mn3 pairs at 2.56 Å, none of the Co–Mn2 pairs at 2.57 Å, none of the Mn3–Mn3 pairs at 2.60 Å and all of the Mn1–Mn3 pairs at 2.62 Å", "energy_meV_per_magnetic_atom": -137}, {"order": "spins opposed in none of the Co–Mn3 pairs at 2.56 Å, all of the Co–Mn2 pairs at 2.57 Å, none of the Mn3–Mn3 pairs at 2.60 Å and all of the Mn1–Mn3 pairs at 2.62 Å", "energy_meV_per_magnetic_atom": -104}, {"order": "spins opposed in all of the Co–Mn3 pairs at 2.56 Å, none of the Co–Mn2 pairs at 2.57 Å, none of the Mn3–Mn3 pairs at 2.60 Å and none of the Mn1–Mn3 pairs at 2.62 Å (1.4 μB on Co)", "energy_meV_per_magnetic_atom": -72}, {"order": "parallel spins", "energy_meV_per_magnetic_atom": 0}]}, "ground_state": {"method": "r²SCAN", "program": "dft", "energy_above_hull_meV_per_atom": 24}, "notes_on_the_results": {"notes": ["By their coarse meshes of k-points, the list's energies can be several meV off.", "The crystal's relaxation moved far from the starting structure.", "The crystal's relaxation began in space group Cm with 6 atoms in the primitive cell, and ended within 0.03 Å of the higher symmetry of space group C2/m.", "Spins are parallel out to 2.57 Å, and opposed in all of the Mn3–Mn3 pairs at 2.60 Å and in all of the Mn1–Mn2 pairs at 2.62 Å.", "This is the lowest state found from 64 collinear starts. The list's distances and energies, per Mn or Co atom, are from rougher runs with fewer k-points, on one structure close to the final one. With the two compared states relaxed and with the full k-points, this state lies 165 meV per Mn or Co atom below the state that parallel spins led to. Some spins of a parallel start turned over by themselves, so there is no relaxed parallel state to compare with. The list leaves out further states, from −98 up."]}}